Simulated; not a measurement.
{"material": "amorphous SiO₂/largely crystalline HfO₂ with an oxide layer of Sr, at 3.6×10¹⁴ cations/cm²", "family": "thinner and thicker dipole layers between amorphous silica and largely crystalline hafnia", "design": {"dopant": "Sr", "codopant": null, "share": 50, "cations": 4}, "added_cations_1e14_per_cm2": {"Sr": 3.63}, "method": "Learned potentials made this structure. NEP89 quenched the two films, and PET-MAD relaxed them, and then, with every mass set to 25 u, melted the middle of the stack at 5000 K, held it at 3200 K for 4.5 ps, cooled it to 1400 K in 9 ps and then to 100 K, and relaxed it. r²SCAN at 500 eV (PAW, Γ point, dipole correction) then relaxed it for up to 12 steps, towards 0.12 eV/Å. Atoms tagged 0 stayed where the potentials put them, and those tagged 2 moved as one body. The undoped stacks' and crystalline oxides' values were calculated beforehand in the DFT code, with the same PAW files. A threshold shift is the vacuum step of a blank, which is the same stack with a layer of HfO₂, less this stack's. The blank's layer has as many cations as this one. What HSE06 adds to the blank is taken from a blank with eight. No cell was tested for whether bonds still join the silica to the hafnia.", "check_against_measurements": "At this dose the method failed its check. With La, Al and Y, mean shifts from the blank were 0.165 V off, where predicting no shift gives 0.166, though the three came out in the measured order. From the stack with no layer, which wasn't the check's zero, they were 0.05 V off. The measured values were interpolated or scaled from other doses, and the other elements and quantities are unchecked at this one. Measured with Sr alone, in other stacks: the most negative of five caps of unknown dose (Kirsch et al., Applied Physics Letters, 2008), whose shifts were 0.25 to 0.6 V in size (Sivasubramani et al., VLSI Symposium 2007).", "limits": "There is no silicon channel, gate metal or fixed charge, and the layer was put at the interface by hand. The potentials have no explicit long-range electrostatics. PET-MAD's energies favour large dipoles more than r²SCAN's do, so it probably exaggerates differences between layers. The slab's free faces can set its gap. The melt's height is fixed by an assumed volume for each oxide, which the added thickness mostly repeats.", "note": "This is one small glass. Its step scatters from glass to glass by 0.6 to 1.2 V, depending on the layer, so only the mean of many is a prediction. A state's shares are as the DFT code divides it among the atoms, and another division would give other shares.", "zero_of_the_shifts": "The blank only adds HfO₂ to HfO₂, which should shift nothing, yet its vacuum step lies 0.21 ± 0.05 V from that of the stack with no layer, for an unknown cause. So the zero of these shifts is unsure by about that much, and those from the blank were mostly more negative than the measured ones.", "threshold_shift_of_all_cells_V": {"mean": -0.639, "standard_error": 0.076, "cells": 128, "mean_from_the_stack_with_no_layer": -0.425}, "r2SCAN": {"vacuum_step_hafnia_less_silica_eV": -0.471, "slab_gap_eV": 4.014, "highest_filled_state_shares": {"O": 0.94, "Si": 0.05, "Hf": 0.0, "Sr": 0.01}, "lowest_empty_state_shares": {"O": 0.45, "Si": 0.01, "Hf": 0.54, "Sr": 0.0}, "threshold_shift_V": -1.9, "largest_force_left_eV_per_angstrom": 0.11, "dopants": {"Sr": {"effective_coordination_number": 4.64, "oxygen_bond_angstrom": 2.548, "share_of_its_oxygens_on_Si": 0.89, "share_of_its_oxygens_on_Hf": 0.39}}, "Si_O_Si_bridges": 40, "oxygens_on_one_Si": 16, "O_O_bonds": 0}, "structure_from_the_learned_potentials": {"cell_angstrom": [10.5, 10.5, 28.0], "elements": "O O Si O Si Si Si O O O O Si O O O O O O O Si O Si O Si O Si Si O O Si O Si O O O O O Si O O Si O Si Si O O Si O O O O Si Si O O O Si O Si O O O O O O O O Si O Si Si O O O O O Hf O O Hf Hf Hf O O Hf O O O O O Hf O O Hf Hf Hf Hf O O O O O Hf O Hf O O O Hf O O O O O O O Hf Hf Hf Hf Hf O Hf Hf O O O O O O Hf O O Hf O O O Hf O O Hf O O O Sr O O Sr Sr O O Sr", "tags": "10101110010010010110101010010010010000111011101000000100111001110110001011212111111121122221121212111121122121122222111111212111111121111221111111111111", "positions_angstrom": [[3.641, 1.273, 9.966], [4.858, 1.587, 7.618], [5.023, 6.871, 9.534], [4.294, 5.002, 6.696], [9.96, 1.509, 10.736], [2.427, 1.007, 11.13], [6.294, 8.65, 11.672], [9.667, 4.363, 6.1], [8.791, 8.791, 8.244], [2.611, 1.942, 12.374], [9.619, 6.216, 7.764], [8.195, 3.984, 6.721], [4.286, 6.039, 10.652], [8.882, 0.385, 5.149], [7.023, 5.058, 6.365], [1.008, 1.301, 10.35], [2.601, 3.229, 5.884], [9.643, 1.217, 12.296], [6.825, 3.171, 10.477], [2.325, 1.642, 5.985], [2.227, 7.571, 12.864], [7.65, 1.052, 5.995], [5.975, 8.05, 10.179], [9.894, 7.629, 8.5], [8.231, 4.829, 13.169], [5.708, 5.776, 6.953], [1.197, 8.036, 6.224], [9.076, 7.098, 12.933], [0.794, 8.129, 7.822], [0.125, 5.529, 6.67], [7.91, 9.039, 11.647], [8.999, 10.402, 8.249], [2.305, 1.253, 7.588], [1.518, 6.354, 15.307], [0.942, 1.291, 5.242], [7.701, 0.554, 7.547], [5.988, 5.991, 8.54], [3.509, 1.893, 8.495], [5.342, 9.949, 11.909], [0.217, 9.102, 12.284], [2.733, 6.596, 14.208], [0.524, 9.231, 5.372], [6.772, 1.309, 15.071], [9.486, 0.797, 13.883], [0.229, 5.106, 12.16], [8.339, 3.732, 8.318], [9.204, 5.549, 12.086], [3.242, 3.494, 8.504], [4.696, 9.592, 7.061], [5.389, 7.23, 6.291], [7.774, 2.646, 5.942], [4.857, 0.524, 6.36], [4.173, 8.086, 6.969], [8.417, 5.328, 10.65], [3.883, 7.493, 8.462], [3.593, 0.827, 5.376], [8.177, 3.846, 9.96], [5.866, 7.752, 12.941], [1.802, 9.125, 12.603], [1.544, 5.079, 7.33], [6.196, 0.616, 5.461], [9.517, 3.01, 10.425], [2.449, 9.864, 11.302], [10.253, 7.379, 10.026], [0.556, 6.672, 5.603], [9.036, 0.527, 9.755], [3.172, 5.255, 13.437], [10.387, 0.167, 5.729], [2.803, 8.039, 6.108], [2.924, 4.26, 7.099], [9.172, 8.722, 12.659], [10.269, 0.291, 7.339], [4.961, 2.723, 19.931], [8.505, 0.859, 20.031], [6.128, 4.403, 21.027], [2.624, 9.902, 13.793], [1.853, 6.15, 22.004], [3.134, 4.075, 18.385], [8.253, 1.692, 14.485], [8.964, 4.213, 18.0], [5.231, 6.278, 16.502], [2.135, 0.395, 15.673], [3.979, 7.49, 14.834], [8.52, 7.995, 20.054], [9.538, 0.901, 21.782], [7.573, 2.66, 18.429], [7.374, 9.633, 18.41], [6.126, 0.903, 21.035], [8.324, 2.651, 22.129], [3.182, 7.901, 21.966], [7.016, 6.155, 20.409], [8.85, 4.594, 16.086], [10.06, 2.294, 17.828], [1.853, 9.647, 22.008], [3.971, 7.846, 20.063], [7.016, 2.652, 20.41], [1.588, 2.667, 18.123], [8.322, 6.145, 22.124], [6.325, 5.829, 14.943], [7.95, 6.102, 18.443], [9.898, 9.781, 18.011], [0.298, 7.329, 18.008], [9.54, 4.401, 21.769], [2.931, 7.656, 18.137], [5.5, 10.055, 17.35], [3.178, 0.899, 21.955], [0.101, 2.643, 21.066], [3.561, 5.236, 16.288], [7.016, 9.653, 20.412], [5.118, 6.224, 19.46], [2.686, 6.154, 20.198], [8.321, 9.647, 22.135], [0.1, 6.148, 21.068], [0.1, 9.647, 21.077], [6.125, 7.903, 21.036], [0.813, 4.396, 22.842], [4.14, 4.549, 20.141], [4.098, 0.955, 20.102], [4.687, 9.285, 13.957], [8.255, 5.977, 14.883], [4.515, 3.177, 16.851], [5.778, 4.554, 17.406], [9.538, 7.901, 21.778], [8.85, 7.906, 17.913], [3.18, 4.403, 21.954], [4.576, 1.367, 17.928], [1.489, 9.175, 16.229], [2.536, 9.568, 20.044], [7.114, 0.696, 16.573], [8.549, 7.581, 16.01], [1.888, 6.027, 17.306], [4.995, 9.662, 19.387], [0.812, 0.901, 22.851], [8.639, 0.875, 18.006], [5.683, 2.489, 15.286], [0.576, 4.571, 17.939], [8.556, 4.325, 20.064], [1.852, 2.648, 22.002], [0.812, 7.895, 22.849], [6.194, 0.014, 14.307], [1.366, 9.152, 18.173], [4.121, 10.222, 15.806], [1.824, 0.641, 17.78], [2.379, 2.275, 20.022], [5.537, 5.121, 12.592], [9.0, 9.728, 13.934], [2.502, 2.536, 16.217], [1.771, 6.242, 10.69], [6.257, 0.951, 10.149], [0.383, 1.093, 14.656], [5.652, 8.132, 17.031], [1.451, 3.555, 13.735]]}, "structure_after_r2SCAN": {"cell_angstrom": [10.5, 10.5, 28.0], "elements": "O O Si O Si Si Si O O O O Si O O O O O O O Si O Si O Si O Si Si O O Si O Si O O O O O Si O O Si O Si Si O O Si O O O O Si Si O O O Si O Si O O O O O O O O Si O Si Si O O O O O Hf O O Hf Hf Hf O O Hf O O O O O Hf O O Hf Hf Hf Hf O O O O O Hf O Hf O O O Hf O O O O O O O Hf Hf Hf Hf Hf O Hf Hf O O O O O O Hf O O Hf O O O Hf O O Hf O O O Sr O O Sr Sr O O Sr", "tags": "10101110010010010110101010010010010000111011101000000100111001110110001011212111111121122221121212111121122121122222111111212111111121111221111111111111", "positions_angstrom": [[3.635, 1.281, 9.966], [4.858, 1.587, 7.618], [4.999, 6.845, 9.516], [4.294, 5.002, 6.696], [9.953, 1.53, 10.692], [2.385, 0.976, 11.081], [6.259, 8.562, 11.616], [9.667, 4.363, 6.1], [8.791, 8.791, 8.244], [2.566, 1.841, 12.376], [9.619, 6.216, 7.764], [8.195, 3.984, 6.721], [4.247, 5.996, 10.604], [8.882, 0.385, 5.149], [7.023, 5.058, 6.365], [1.002, 1.394, 10.285], [2.601, 3.229, 5.884], [9.651, 1.189, 12.233], [6.763, 3.16, 10.444], [2.325, 1.642, 5.985], [2.096, 7.472, 12.656], [7.65, 1.052, 5.995], [5.978, 8.002, 10.116], [9.894, 7.629, 8.5], [8.103, 4.796, 12.997], [5.708, 5.776, 6.953], [1.197, 8.036, 6.224], [9.0, 7.063, 12.81], [0.794, 8.129, 7.822], [0.125, 5.529, 6.67], [7.844, 9.055, 11.565], [8.999, 10.402, 8.249], [2.305, 1.253, 7.588], [1.401, 6.147, 15.078], [0.942, 1.291, 5.242], [7.701, 0.554, 7.547], [5.988, 5.991, 8.54], [3.509, 1.893, 8.495], [5.21, 9.796, 11.823], [0.134, 9.097, 12.164], [2.588, 6.462, 13.97], [0.524, 9.231, 5.372], [6.69, 1.174, 14.883], [9.42, 0.725, 13.786], [0.133, 5.039, 12.108], [8.339, 3.732, 8.318], [9.132, 5.542, 11.98], [3.242, 3.494, 8.504], [4.696, 9.592, 7.061], [5.389, 7.23, 6.291], [7.774, 2.646, 5.942], [4.857, 0.524, 6.36], [4.173, 8.086, 6.969], [8.365, 5.347, 10.533], [3.883, 7.493, 8.462], [3.593, 0.827, 5.376], [8.118, 3.84, 9.937], [5.9, 7.624, 12.869], [1.723, 9.04, 12.406], [1.544, 5.079, 7.33], [6.196, 0.616, 5.461], [9.453, 3.016, 10.423], [2.342, 9.828, 11.122], [10.259, 7.347, 10.018], [0.556, 6.672, 5.603], [9.037, 0.526, 9.743], [3.017, 5.143, 13.156], [10.387, 0.167, 5.729], [2.803, 8.039, 6.108], [2.924, 4.26, 7.099], [9.11, 8.681, 12.555], [10.269, 0.291, 7.339], [4.906, 2.523, 19.681], [8.444, 0.648, 19.781], [6.067, 4.194, 20.776], [2.567, 9.764, 13.605], [1.792, 5.941, 21.753], [3.025, 3.894, 18.167], [8.156, 1.624, 14.31], [8.881, 4.005, 17.753], [5.056, 6.11, 16.366], [2.068, 0.239, 15.482], [3.834, 7.307, 14.63], [8.45, 7.788, 19.813], [9.477, 0.692, 21.531], [7.505, 2.455, 18.186], [7.317, 9.42, 18.159], [6.065, 0.694, 20.784], [8.263, 2.442, 21.878], [3.122, 7.692, 21.715], [6.955, 5.947, 20.158], [8.793, 4.477, 15.86], [9.985, 2.096, 17.585], [1.792, 9.438, 21.757], [3.914, 7.644, 19.826], [6.955, 2.443, 20.159], [1.5, 2.461, 17.915], [8.261, 5.936, 21.874], [6.178, 5.653, 14.842], [7.879, 5.907, 18.2], [9.851, 9.576, 17.799], [0.242, 7.122, 17.766], [9.479, 4.193, 21.518], [2.908, 7.396, 17.852], [5.449, 9.887, 17.128], [3.118, 0.69, 21.704], [0.04, 2.434, 20.815], [3.451, 4.974, 16.018], [6.955, 9.444, 20.162], [5.06, 6.034, 19.19], [2.627, 5.956, 19.954], [8.26, 9.438, 21.884], [0.04, 5.94, 20.818], [0.039, 9.438, 20.826], [6.064, 7.694, 20.785], [0.752, 4.187, 22.591], [4.083, 4.348, 19.894], [4.046, 0.757, 19.859], [4.614, 9.12, 13.842], [8.095, 5.874, 14.725], [4.413, 3.002, 16.635], [5.647, 4.369, 17.237], [9.477, 7.692, 21.527], [8.797, 7.721, 17.687], [3.12, 4.194, 21.703], [4.461, 1.165, 17.707], [1.452, 8.981, 15.989], [2.479, 9.334, 19.79], [7.044, 0.55, 16.369], [8.479, 7.484, 15.79], [1.789, 5.802, 17.08], [4.94, 9.45, 19.142], [0.752, 0.692, 22.6], [8.593, 0.67, 17.766], [5.591, 2.346, 15.068], [0.48, 4.361, 17.714], [8.492, 4.125, 19.814], [1.791, 2.439, 21.751], [0.751, 7.687, 22.598], [6.141, -0.128, 14.126], [1.314, 8.941, 17.918], [4.049, 10.091, 15.605], [1.73, 0.44, 17.569], [2.322, 2.067, 19.787], [5.44, 4.978, 12.492], [8.936, 9.665, 13.843], [2.405, 2.356, 16.015], [1.74, 6.014, 10.621], [6.242, 0.891, 10.214], [0.295, 0.993, 14.586], [5.579, 8.005, 16.667], [1.343, 3.474, 13.724]]}, "run_times": ["melt and quench of 2 cells with the learned potential PET-MAD, 64 runs (152 atoms): 2,214 to 6,472 s each on 4 vCPUs (AMD EPYC, Intel Xeon).", "r²SCAN relaxation, 128 runs (152 atoms): 79 to 532 s each on 16 vCPUs (AMD EPYC, Intel Xeon).", "HSE06 single point, 4 runs (152 atoms): 392 to 471 s each on 16 vCPUs (AMD EPYC)."]}